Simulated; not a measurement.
{"formula": "ZrTaAl4", "space_group": "F-43m", "property": "relaxed structure and formation energy", "method": {"name": "r²SCAN", "program": "dft", "known_error": "On alloys and other crystals with few anions or none in our tests, it missed measured formation enthalpies by 0.05 eV per atom and volumes by 1.5% on average. Its competing phases and elements may have used any of our builds. Put on one zero, their energies agreed within 0.13 meV per atom in nine of ten, but about one magnetic run in fifty ended in another state."}, "notes": ["A learned potential took the relaxation's first steps, and DFT finished it. No distortion of lower symmetry was looked for, except any that an order of spins or orbitals brings, so the crystal may be unstable against one.", "The values with spin–orbit coupling rest on a further run, with no atom moved. All the others leave it out.", "The hull is built from a list of measured and predicted phases of these elements, in the same method. Most of those were relaxed by a learned potential and then loosely by DFT, which in a few left the potential's cell as it was.", "In our tests the cohesive energies of 22 transition metals missed by 0.4 eV per atom on average, and a compound carries its elements' errors in proportion.", "The states at the Fermi level are averaged over about 0.1 eV.", "The formation energy is relative to ω-Zr (lower in r²SCAN than its usual form), bcc Ta and fcc Al.", "Our list of phases has no other structure of this formula, so none was compared."], "values": {"formation_energy_eV_per_atom": -0.412, "energy_above_hull_meV_per_atom": 69, "cohesive_energy_eV_per_atom": 5.08, "band_gap_eV": 0.0, "states_at_fermi_level_per_eV_per_atom": 0.37, "unenhanced_sommerfeld_coefficient_mJ_per_K2_per_mol_of_atoms": 0.88, "density_g_per_cm3": 6.37, "volume_Å3_per_atom": 16.51, "magnetic_order": "none", "formation_energy_with_spin_orbit_eV_per_atom": -0.41, "band_gap_with_spin_orbit_eV": 0.0, "states_at_fermi_level_with_spin_orbit_per_eV_per_atom": 0.38, "dimensions_of_bonding": 3, "is_polar": false, "nearest_neighbours_Å": {"Al–Al": 2.59, "Ta–Al": 3.04, "Zr–Al": 3.05}, "neighbours": {"Zr": "12 Al at 3.05 Å and 4 Ta at 3.18 Å", "Ta": "12 Al at 3.04 Å and 4 Zr at 3.18 Å", "Al": "6 Al (3 at 2.59 and 3 at 2.60 Å), 3 Ta at 3.04 Å and 3 Zr at 3.05 Å [icosahedron]"}, "lowest_mixture_of_other_formulas": [{"formula": "ZrAl2", "space_group": "P6_3/mmc", "share_of_atoms": 0.5, "formation_energy_eV_per_atom": -0.607, "structure_is_from": "the Materials Project"}, {"formula": "TaAl3", "space_group": "I4/mmm", "share_of_atoms": 0.4, "formation_energy_eV_per_atom": -0.369, "structure_is_from": "the Materials Project"}, {"formula": "Ta2Al", "space_group": "P4_2/mnm", "share_of_atoms": 0.1, "formation_energy_eV_per_atom": -0.302, "structure_is_from": "the Materials Project"}], "energy_above_that_mixture_meV_per_atom": 69}, "structure": {"cell": {"a": 7.345}, "sites": [["Zr", "4a", 0, 0, 0], ["Ta", "4c", 0.25, 0.25, 0.25], ["Al", "16e", 0.6249, 0.6249, 0.6249]], "relaxed_in": "r²SCAN", "before_relaxation": {"source": "a calculated one from the Alexandria database", "space_group": "F-43m", "cell": {"a": 7.375}, "sites": [["Zr", "4a", 0, 0, 0], ["Ta", "4c", 0.25, 0.25, 0.25], ["Al", "16e", 0.6249, 0.6249, 0.6249]]}}, "notes_on_the_results": {"notes": ["No lower state came from starting with parallel or opposed spins."]}, "run_times": {"relaxation_and_ground_state": ["The learned potential PET-MAD, first guess at the structure, which DFT may not use (6 atoms): 11 s on 4 vCPUs (AMD EPYC).", "r²SCAN single point, 10 runs: from 5 s (6 atoms, 5×5×5 k-mesh, spin-polarised) to 20 s (12 atoms, 256 k-points, spin-polarised, light settings) on 4 vCPUs (AMD EPYC), summing to 86 s.", "r²SCAN relaxation (6 atoms, 7×7×7 k-mesh, 4 steps): 8 s on 4 vCPUs (AMD EPYC).", "r²SCAN single point with band energies (6 atoms, 432 k-points, bands at 96 k-points): 9 s on 4 vCPUs (AMD EPYC).", "r²SCAN single point with density of states (6 atoms, 6×6×6 k-mesh, 12×12×12 k-mesh for the density of states): 9 s on 4 vCPUs (AMD EPYC).", "r²SCAN+SOC single point with density of states (6 atoms, 6×6×6 k-mesh, 12×12×12 k-mesh for the density of states): 7 s on 16 vCPUs (AMD EPYC).", "Together these used 10 vCPU-minutes."]}}